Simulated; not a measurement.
{"formula": "WOBr4", "space_group": "I4", "property": "self-trapping of a carrier as a small polaron", "of": {"carrier": "electron"}, "method": {"name": "r²SCAN+rVV10 supercell at one k-point, searched from several distortions in PBEsol, with the carrier's self-interaction avoided by taking its energy from an orbital of the distorted, neutral cell and its forces from a run with a twentieth of it", "program": "VASP 6.6.1, with our DFT code for the permittivities", "known_error": "In 34 cases in oxides and halides, of which only three were free holes, it agreed with measurement on whether a carrier traps itself."}, "notes": ["A starting distortion around a single atom was calculated for W, and for no other element.", "The values leave out spin–orbit coupling.", "The remaining notes are on the crystal's structure and ground state.", "The gap of a halide in r²SCAN+rVV10 is typically 25 to 35% too narrow, by our tests.", "With spin–orbit coupling a gap in r²SCAN+rVV10 is usually too narrow, so it needn't be nearer the real one than the gap without."], "values": {"trapping_energy_eV": 0.0}, "structure": {"cell": {"a": 9.03, "c": 3.85}, "sites": [["W", "2a", 0, 0, 0], ["O", "2a", 0, 0, 0.4557], ["Br", "8c", 0.0715, 0.7388, 0.9377]], "relaxed_in": "r²SCAN+rVV10", "starting_structure": "a calculated one from the Materials Project"}, "ground_state": {"method": "r²SCAN+rVV10", "program": "our DFT code", "energy_above_hull_meV_per_atom": 0, "magnetic_order": "none"}, "notes_on_the_results": {"notes": ["The supercell has 48 atoms, and its images lie 11.9 Å apart. In that cell, at one mean-value k-point, away from Γ, VASP relaxed two starting distortions with PBEsol, in which none bound the electron, and then the likeliest of them with r²SCAN+rVV10. In r²SCAN+rVV10, at that k-point, the undistorted cell's lowest empty orbital is 73% on W and 27% on Br, counting only what lies within spheres about the atoms, which would miss much of it if it is s-like.", "No self-trapped electron was found. From the likeliest starting structure it spread too far to count as localised in both functionals, even when the forces that it exerts on the atoms were artificially increased. So the trapping energy is given as 0. A large polaron, wider than the cell, isn't ruled out."]}, "run_times": {"this_property": ["Our DFT code, r²SCAN single point, 2 runs (6 atoms): 5 s (81 k-points) and 14 s (320 k-points) on 4 vCPUs (AMD EPYC).", "Our DFT code, r²SCAN single point with band energies, 2 runs (6 atoms, 81 k-points): 7 s (bands at 18 k-points) and 14 s (bands at 79 k-points) on 4 vCPUs (AMD EPYC).", "Our DFT code, r²SCAN DFPT Γ-point phonons, permittivity and Born charges with their ground state (6 atoms, 160 k-points, further k-points of its own for the field's response): 20 s on 16 vCPUs (Intel Xeon).", "pydefect, finite-size charge corrections, 2 runs: 2 s each on 4 vCPUs (AMD EPYC)."]}}